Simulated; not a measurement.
{"formula": "RbBaPS4", "space_group": "Pnma", "property": "Bader charges", "method": {"name": "r²SCAN+rVV10, with Bader's analysis of the density", "program": "our DFT code", "known_error": "In our tests on over 100 crystals, our DFT code's and VASP's mean charges of an element differed by 0.01 e in the median, and by about 0.3 e at most, in perchlorates, where our DFT code's match a calculation with all the electrons."}, "notes": ["A Bader charge is not an oxidation state: in a salt it's usually smaller, and in an alloy it also counts how the atoms share the space.", "Our own script averages the atoms' charges, and gives any maximum of the density on a bond between two like atoms of a non-metal or metalloid to those atoms.", "The remaining notes are on the crystal's structure and ground state.", "The gap in r²SCAN+rVV10 is typically 20 to 30% too narrow, by our tests."], "structure": {"cell": {"a": 11.433, "b": 6.711, "c": 10.051}, "sites": [["Rb", "4c", 0.0853, 0.25, 0.1558], ["Ba", "4c", 0.1496, 0.25, 0.6041], ["P", "4c", 0.3153, 0.25, 0.892], ["S", "4c", 0.4095, 0.25, 0.0658], ["S", "4c", 0.4202, 0.25, 0.7266], ["S", "8d", 0.213, 0.0018, 0.8831]], "relaxed_in": "r²SCAN+rVV10", "starting_structure": "a calculated one from the Materials Project"}, "values": {"mean_charges_e": {"Rb": 0.85, "Ba": 1.52, "P": 1.61, "S": -0.99}, "mean_basin_volumes_Å3": {"Rb": 28.8, "Ba": 26.1, "P": 9.8, "S": 32.0}}, "ground_state": {"method": "r²SCAN+rVV10", "program": "our DFT code", "energy_above_hull_meV_per_atom": 0, "magnetic_order": "none"}, "run_times": {"this_property": ["Our DFT code, r²SCAN+rVV10 single point with Bader charges (28 atoms, 54 k-points): 21 s on 16 vCPUs (AMD EPYC)."]}}